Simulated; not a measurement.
{"formula": "NbRuRhGa", "space_group": "I-4m2", "property": "Bader charges", "method": {"name": "r²SCAN, with Bader's analysis of the density", "program": "our DFT code", "known_error": "In our tests on over 100 crystals, our DFT code's and VASP's mean charges of an element differed by 0.01 e in the median, and by about 0.3 e at most, in perchlorates, where our DFT code's match a calculation with all the electrons."}, "notes": ["A Bader charge is not an oxidation state: in a salt it's usually smaller, and in an alloy it also counts how the atoms share the space.", "Our own script averages the atoms' charges, and gives any maximum of the density on a bond between two like atoms of a non-metal or metalloid to those atoms.", "Electrons between the atoms, as in an electride, count as an atom's unless the density has a maximum there."], "values": {"mean_charges_e": {"Nb": 1.37, "Ru": -0.79, "Rh": -0.87, "Ga": 0.28}, "mean_basin_volumes_Å3": {"Nb": 12.4, "Ru": 17.2, "Rh": 17.0, "Ga": 12.3}}, "structure": {"cell": {"a": 4.145, "c": 6.853}, "sites": [["Nb", "2a", 0, 0, 0], ["Ru", "2c", 0, 0.5, 0.25], ["Rh", "2d", 0, 0.5, 0.75], ["Ga", "2b", 0, 0, 0.5]], "relaxed_in": "r²SCAN", "starting_structure": "a calculated one from the Alexandria database"}, "ground_state": {"method": "r²SCAN", "program": "our DFT code", "energy_above_hull_meV_per_atom": 55, "magnetic_order": "none"}, "run_times": {"this_property": ["Our DFT code, r²SCAN single point with Bader charges (4 atoms, 3,888 k-points): 31 s on 4 vCPUs (AMD EPYC)."]}}